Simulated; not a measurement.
{"formula": "MgTiO3", "space_group": "R-3", "property": "point defect", "of": {"defect": "Al on Ti's site"}, "method": {"name": "r²SCAN supercell at one k-point, searched from several starting structures in PBEsol, relaxed in VASP, given its energies by single points in our DFT code, corrected for its size, and set against HSE06's band edges", "program": "VASP 6.6.1 for the supercells' structures, with our DFT code for their energies, our DFT code for the band edges and the permittivity, and pydefect 0.10.1 for the correction", "known_error": "Twenty-four acceptors' levels were 0.26 eV from measured ones on average, and mostly too deep, and localised holes were up to 0.8 eV too deep; formation energies were 0.5 eV off for Schottky and Frenkel pairs, nearly all in halides, and a like calculation of neutral oxygen vacancies was 0.8 eV off. All those tests but the oxygen vacancies' had VASP's energies for the supercells, and not our DFT code's. The cells weren't relaxed again in our DFT code, which would usually change the energies only slightly. A capture's relaxation and emission peak are more sensitive to that."}, "notes": ["Charges from +3 to −1 were calculated, in a supercell of 80 atoms whose images lie 10.1 Å apart. There, at one mean-value k-point, away from Γ, VASP relaxed 14 defect structures with PBEsol, and then, with r²SCAN, the best at each charge that the defect held. A relaxation stops, often at its first step in the second functional, once it is predicted to gain under 4 meV more in the first or 8 meV in the second, and that gain is counted. One that runs out of steps may have up to 50 meV left. The size correction (after Kumagai and Oba) uses a static permittivity of 12 to 21 by axis.", "Its structure at a charge of +1 isn't described here, and may differ by bonds that are broken or made. Only the nearest neighbours are listed, so longer bonds may be left out. In such a compound of Ti, HSE06's gap may be too wide as well as too narrow, and the levels' depths err with it. The edges' error also passes into the formation energies of charged states, and of those with a shallow or localised carrier.", "The remaining notes are on the crystal's structure and ground state.", "In a wide-gap oxide of Ti, V, Nb, Ta, Mo or W, the gap in r²SCAN is typically 0 to 15% below the measured edge of absorption, by our tests."], "caution": "Some of these results are doubtful; see the notes after them.", "structure": {"cell": {"a": 5.054, "c": 13.879}, "sites": [["Mg", "6c", 0, 0, 0.1454], ["Ti", "6c", 0, 0, 0.356], ["O", "18f", 0.0177, 0.3717, 0.92]], "relaxed_in": "r²SCAN", "starting_structure": "a measured one from the Crystallography Open Database"}, "values": {"host_band_gap_eV": 5.31, "stable_charges": null, "transition_levels": [{"charges": "+2/+1", "above_valence_band_eV": null, "below_conduction_band_eV": null}, {"charges": "+1/0", "above_valence_band_eV": null, "below_conduction_band_eV": null}, {"charges": "0/-1", "above_valence_band_eV": 1.52, "below_conduction_band_eV": 3.79, "kind": "hole localised at the defect"}], "formation_energy_with_fermi_level_at_valence_band_top_eV": {"+2": null, "+1": null, "0": 1.91, "-1": 3.43}, "formation_energy_with_fermi_level_in_mid_gap_eV": 0.77, "growth_for_these_energies": {"favours_the_defect": "most", "chemical_potentials_from_elements_at_0_K_eV": {"Al": -6.77, "Ti": -8.06}, "in_equilibrium_with": ["O₂ gas at 1000 K and 1 bar", "solid MgO from the Materials Project", "solid MgAl₂O₄ from the Materials Project"]}, "unpaired_electrons": {"+2": null, "+1": 0, "0": 1, "-1": 0}, "capture_of_a_carrier": {"charge_before": 0, "captures": "electron", "zero_phonon_line_eV": 3.79, "relaxation_energy_eV": 1.24, "mean_phonon_energy_meV": 61, "huang_rhys_factor": 20.3, "classical_barrier_to_nonradiative_capture_eV": 1.3, "emission_peak_if_radiative_eV": 2.55, "emission_width_at_300_K_eV": 0.71}}, "ground_state": {"method": "r²SCAN", "program": "our DFT code", "energy_above_hull_meV_per_atom": 0, "magnetic_order": "none"}, "notes_on_the_results": {"notes": ["Aligned by the mean electrostatic potential, HSE06's valence-band top lies 0.72 eV below r²SCAN's, and its conduction-band bottom 0.56 eV above r²SCAN's, whose gap is 4.03 eV with the supercell's settings. Unless it is said below, a deep level stays put while those edges move, so its depth changes by that edge's shift.", "The formation energies and levels are from single points in our DFT code with r²SCAN, at the same k-point, on the structures that VASP relaxed: the perfect cell's and the defect's at charges of +3, +2, +1, 0 and −1, and also as the trapped hole distorts it. The elements' energies are our DFT code's too, as the chemical potentials are. The structures, the spins, the orbitals that decide which states count and the relaxation that follows a capture are VASP's. So are r²SCAN's own gap and band edges above, and the energy by which the perfect crystal traps a carrier, which therefore compares only roughly with the energies here.", "At the level (0/−1) the hole is localised on a single O (one with 1 Al, 2 Mg and 1 Ti neighbours). Its energy is taken from the orbital that it empties, in the distorted cell with that orbital filled, since r²SCAN would spread it out, and moves with the valence-band top from r²SCAN to HSE06.", "At a charge of −1, it has 6 O at 1.87 to 2.04 Å, where Ti had 6 O at 1.86 to 2.10 Å. At a charge of +2, with one unpaired electron and 57% of the atoms' spin on two O, it has 6 O at 1.80 to 2.06 Å, where Ti had 6 O at 1.86 to 2.10 Å, and lies 0.4 Å off the site, and one O atom has moved 1.2 Å off its site. At a charge of 0 the defect has the localised hole. 78% of its orbital is on one O. The O's bond to Al, of 1.87 Å, lengthens by 0.05 Å, its 2 bonds to Mg, of 2.02 to 2.12 Å, lengthen by between 0.05 and 0.18 Å, and its bond to Ti, of 2.02 Å, lengthens by 0.25 Å.", "At a charge of 0 the defect can capture an electron from the conduction-band bottom, which frees 3.79 eV. The atoms then move, by 1.9 amu^½ Å in mass-weighted distance, and give 1.24 eV to phonons, so the emission peaks at 2.55 eV. Of that relaxation, 0.37 eV is the correction for the cell's size, mostly for the ions' polarisation beyond it. The motion and its forces are only those within the cell. By the forces that set off that motion, the phonons' mean energy is 61 meV, and so the Huang–Rhys factor is 20. That makes the band 0.65 eV wide at half its height in the cold, and 0.71 eV at 300 K. The two states' parabolas cross 1.3 eV up, which is the classical barrier to capture without light. Any error in HSE06's gap passes into these energies. Stiff modes rule the phonons' mean energy, so the Huang–Rhys factor is a lower bound. The electron is taken from its band's edge, though by this method it first traps itself in this crystal, by 0.71 eV, which would lower the zero-phonon line by as much. In our tests in GaN, this method's emission peaks were 0.15 to 0.9 eV too low.", "The closed shell at a charge of +1 came out unstable beside a stable open one, from whose structure it wasn't started. So a lower form or spin of it may have been missed, and its energy and levels aren't settled. By this method a hole also traps itself in the perfect crystal, by 0.70 eV, so no more than the rest of its depth binds it to the defect.", "These numbers aren't settled, and are only for information. With the Fermi level at the valence-band top, the formation energy came out at 1.64 eV at a charge of +1.", "O₂ is taken as no richer than at 1000 K and 1 bar, and all else is at 0 K. With the Fermi level less than 1.88 eV below the conduction-band bottom its energy is below zero, so it would form until it had pushed the Fermi level back.", "With two or more holes, this defect may have a lower structure than the search found, since two O atoms can then bond, and not every pair was tried. So the values that this is likeliest to change aren't given, and the others are for the structures that were found."]}, "run_times": {"this_property": ["Our DFT code, r²SCAN single point, 8 runs: from 4 s (10 atoms, 98 k-points) to 90 s (80 atoms, 1 k-point, spin-polarised) on 4 vCPUs, summing to 6.4 min.", "Our DFT code, HSE06 single point with band energies (10 atoms, 4×4×4 k-mesh, bands at 4 k-points): 26 s on 16 vCPUs (AMD EPYC).", "Our DFT code, r²SCAN single point with band energies, 2 runs (10 atoms, 6×6×6 k-mesh): 7 s (bands at 4 k-points) and 15 s (bands at 18 k-points) on 4 vCPUs.", "Our DFT code, r²SCAN DFPT Γ-point phonons, permittivity and Born charges with their ground state (10 atoms, 98 k-points, 98-point k-mesh for the density and further k-points of its own for the field's response): 7 s on 16 vCPUs (AMD EPYC).", "pydefect, finite-size charge corrections, 22 runs: 2 to 3 s each on 4 vCPUs, summing to 56 s.", "Its runs, timed or not, include those on the perfect crystal, and any on an element, but not those behind its hull of competing phases."]}}